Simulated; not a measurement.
{"formula": "Na2Ba2BiSb", "space_group": "P-6m2", "property": "spin–orbit splittings at the band edges", "method": {"name": "r²SCAN with spin–orbit coupling", "program": "dft", "known_error": "In our tests on 11 semiconductors with no atom heavier than tellurium, r²SCAN's split-off energies were typically 5% under the measured ones (in Carrier and Wei, arXiv:cond-mat/0403409), while its gaps are usually too narrow, and its spin splittings have had only one test against measurement (Sakano et al., arXiv:1205.3005)."}, "notes": ["The bands, and so the gap, were made self-consistent with spin–orbit coupling, with no atom moved.", "The remaining notes are on the crystal's structure and ground state.", "The ground state's two gaps alone don't show whether spin–orbit coupling has inverted the bands.", "Without spin–orbit coupling, the gap in r²SCAN+rVV10 of a compound of Pb, Bi or Po can be far wider than the real one, as it is in PbTe and Bi₂Te₃.", "With spin–orbit coupling a gap in r²SCAN+rVV10 is usually too narrow, unless the bands are inverted, so it needn't be nearer the real one than the gap without."], "caution": "Some of these results are doubtful; see the notes after them.", "structure": {"cell": {"a": 5.296, "c": 8.701}, "sites": [["Na", "1a", 0, 0, 0], ["Na", "1d", "1/3", "2/3", 0.5], ["Ba", "2i", "2/3", "1/3", 0.2473], ["Bi", "1b", 0, 0, 0.5], ["Sb", "1c", "1/3", "2/3", 0]], "relaxed_in": "r²SCAN+rVV10", "starting_structure": "a calculated one from the Open Quantum Materials Database"}, "values": {"r²SCAN_gap_without_the_coupling_eV": 0.55, "r²SCAN_gap_with_the_coupling_eV": 0.27, "valence_top_at": "Γ", "conduction_bottom_at": "M", "valence_spin_splitting_meV": 0, "valence_spin_splitting_coefficient_α_eV_Å": "under 0.05", "conduction_spin_splitting_meV": 0, "conduction_spin_splitting_coefficient_α_eV_Å": 0.08}, "ground_state": {"method": "r²SCAN+rVV10", "program": "dft", "energy_above_hull_meV_per_atom": 41, "magnetic_order": "none"}, "notes_on_the_results": {"notes": ["In so narrow a gap the coupling may have inverted the bands, which this calculation doesn't check.", "Without the coupling, the valence edge at Γ has three levels within 414 meV. With it, the second pair of levels there lies 282 meV lower than the first, and the third 1.39 eV lower. The closest fit to one threefold level has a split-off energy of 1.21 eV. That doesn't count as a value, since levels so far apart may be unrelated, and fit by chance.", "Without the coupling, the conduction edge isn't a threefold level that lies clear of the other bands, so it gets no split-off energy.", "Spins at the valence edge: the band's two branches lie within 1 meV of each other. Near Γ they have no splitting that is linear in k, or one with a coefficient under 0.05 eV Å.", "Spins at the conduction edge: the band's two branches lie within 1 meV of each other. Near M they part by 2αk, with a linear coefficient α of 0.08 eV Å along [0 1 0] and next to nothing across it. The spins keep mostly to one axis, along [0 0 1]. Their component along it makes up 97% of their squared length, with each direction of k weighted by its splitting squared. Rashba's pattern makes up 34% of the spins' squared length, with the same weights."]}, "run_times": {"this_property": ["r²SCAN single point, 2 runs (6 atoms): 7 s (75 k-points) and 11 s (245 k-points) on 4 vCPUs (Intel Xeon).", "r²SCAN single point with band energies, 2 runs (6 atoms, 144 k-points): 13 s (bands at 8 k-points) and 23 s (bands at 65 k-points) on 4 vCPUs (Intel Xeon).", "r²SCAN+SOC single point with band energies (6 atoms, 75 k-points, with a search for the band edges over many further k-points): 31 s on 16 vCPUs (Intel Xeon).", "Together these used 12 vCPU-minutes."]}}